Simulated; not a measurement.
{"formula": "TlBaSrCa2Cu3O9", "space_group": "Pm", "property": "Bader charges", "method": {"name": "r²SCAN, with Bader's analysis of the density", "program": "our DFT code", "known_error": "In our tests on over 100 crystals, our DFT code's and VASP's mean charges of an element differed by 0.01 e in the median, and by about 0.3 e at most, in perchlorates, where our DFT code's match a calculation with all the electrons."}, "notes": ["Sites are numbered by element in the order of the structure's list, and are given only where an element's atoms differ by 0.05 e or more.", "A Bader charge is not an oxidation state: in a salt it's usually smaller, and in an alloy it also counts how the atoms share the space.", "Our own script averages the atoms' charges, and gives any maximum of the density on a bond between two like atoms of a non-metal or metalloid to those atoms.", "Electrons between the atoms, as in an electride, count as an atom's unless the density has a maximum there.", "The values leave out spin–orbit coupling.", "The remaining notes are on the crystal's structure and ground state.", "r²SCAN binds monovalent Cu in oxides too weakly against divalent Cu and the metal, by about 0.1 eV for each Cu atom in our test against measurement. So it makes Cu₂O unstable against CuO and Cu, though the real one is stable.", "Without a U, r²SCAN can turn an insulating oxide or halide with moments into a metal.", "r²SCAN can give a metal moments that are too large, or that the real one lacks, and can choose the wrong order."], "values": {"mean_charges_e": {"Tl": 1.38, "Ba": 1.56, "Sr": 1.61, "Ca": 1.58, "Cu": 1.11, "O": -1.23}, "charges_of_unlike_sites_e": {"Cu1": 1.05, "Cu2": 1.17, "Cu3": 1.12}, "mean_basin_volumes_Å3": {"Tl": 18.8, "Ba": 21.7, "Sr": 16.0, "Ca": 11.0, "Cu": 10.1, "O": 12.8}}, "structure": {"cell": {"a": 3.798, "b": 3.784, "c": 15.602, "beta": 90.09}, "sites": [["Tl", "1a", -0.0181, 0, 0.0025], ["Ba", "1b", 0.4262, 0.5, 0.8318], ["Sr", "1b", 0.4238, 0.5, 0.1645], ["Ca", "1b", 0.4238, 0.5, 0.3859], ["Ca", "1b", 0.4252, 0.5, 0.5969], ["Cu", "1a", 0.9246, 0, 0.4909], ["Cu", "1a", 0.9227, 0, 0.2804], ["Cu", "1a", 0.9255, 0, 0.699], ["O", "1a", 0.4246, 0, 0.4907], ["O", "1a", 0.4226, 0, 0.29], ["O", "1a", 0.4255, 0, 0.6912], ["O", "1a", 0.9077, 0, 0.1362], ["O", "1a", 0.9169, 0, 0.8687], ["O", "1b", 0.3482, 0.5, 0.0056], ["O", "1b", 0.9246, 0.5, 0.4906], ["O", "1b", 0.9237, 0.5, 0.2909], ["O", "1b", 0.9261, 0.5, 0.69]], "relaxed_in": "r²SCAN", "starting_structure": "a calculated one from the Materials Project"}, "ground_state": {"method": "r²SCAN", "program": "our DFT code", "energy_above_hull_meV_per_atom": 15, "magnetic_order": "antiferromagnetic"}, "run_times": {"this_property": ["Our DFT code, r²SCAN single point with Bader charges (34 atoms, 200 k-points, spin-polarised): 4.1 min on 16 vCPUs (Intel Xeon)."]}}